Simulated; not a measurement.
{"material": "amorphous Zr₀.₉Al₀.₁O₁.₉₅ on monolayer WSe₂", "family": "amorphous insulators on monolayer channels", "design": {"channel": "WSe2", "host": "Zr", "guest": "Al", "share": 0.1, "nitrogen": 0}, "what": "one periodic stack of amorphous Zr₀.₉Al₀.₁O₁.₉₅ and monolayer WSe₂, with two interfaces", "formula": "Al4W12Zr36H8O82Se24", "method": "A stack is periodic, with one perfect trigonal prismatic sheet of 12 formula units between the two faces of a film of the insulator. The film was melted and quenched alone by the learned potential PET-MAD, with every mass set to 25 u, and four hydrogens on each face, which extra anions balance (two H₂O in an oxide). Restraints kept it within 21 Å, the anions apart, and each hydrogen on an anion near its face. That potential, with D3's dispersion, laid the sheet on the film and set the stack's height. Then r²SCAN+rVV10 relaxed its atoms for up to about eight steps at Γ, and r²SCAN at one other k-point lined up the sheet and the film's middle by the potentials at their atoms. The insulator's edges are medians over 6 cells of the glass alone, which PET-MAD quenched and r²SCAN relaxed. They are from PBE0 with 1/ε∞ of exact exchange, in one snapshot of PET-MAD's zero-point and 300 K vibrations. The sheet is cut from the 2H crystal, as r²SCAN+rVV10 relaxes that. Its edges are the free sheet's in HSE06, each moved as spin–orbit coupling moves r²SCAN's. The code is our DFT code, but for the crystal, the spin–orbit shifts and the glass's ε∞, which are VASP's.", "check_against_measurements": {"summary": "This method failed its check, against 20 barriers for holes by photoemission on MoS₂ and WS₂ of one or more layers. A change of insulator was 1.31 eV off (root mean square), where 0.5 was allowed and predicting no change gives 1.28. The values were 1.0 eV off, and the worst, one each of TiO₂ and ZnO, 2.5 eV. Three changes of channel on silica were 0.95 eV off, against 0.57. Six conduction edges by internal photoemission were from 0.4 eV too low to 1.4 eV too high. These figures are from before hydrogen was tethered to the anions in the melt. The channel's gap, which the barrier for electrons subtracts, is unchecked, as are the density, the permittivity and the bonds.", "properties": {}}, "caveats": ["The barriers rest on the dipoles of the film's faces, which the potential and the assumed amount of hydrogen set, and the standard errors leave that out. The potential feels no long-range field, and nothing keeps a film unpolarised. So a stack's barriers are for the film's middle, between faces whose own can differ by 2 eV. An insulator that is grown on a sheet may meet it quite differently, and its screening of the sheet's gap isn't included.", "A stack has a gap if r²SCAN gives it over 0.3 eV at its one k-point. The others are averaged in, and the mean is unsound if they are the majority.", "By our own rule, a cell is partly crystallised if its cations' strongest Bragg peak is over half a perfect crystal's. Glassy ones have 0.15 to 0.4 of it, and some lie between.", "The hybrid's gaps of these glasses can miss those of real films by about 2 eV either way. Silica's is 9.9 eV against a measured 8.9 (Afanas'ev and Stesmans, 2000).", "The quick quench leaves defects in some films, such as molecules of water, or silicon with under four anions."], "this_stack": {"electron_barrier_ev": 1.062, "hole_barrier_ev": 2.821, "r2scan_gap_at_one_k_point_ev": 2.281}, "mean_of_all_stacks": {"electron_barrier_ev": 1.138, "hole_barrier_ev": 2.744, "percent_with_a_gap": 100.0}, "partly_crystallised": false, "strongest_bragg_peak_of_the_cations": 0.359, "closest_pair_across_without_hydrogen": {"atoms": "Se–O", "angstrom": 3.15}, "hydrogens_on_no_anion": 0, "oxygens_with_two_or_more_hydrogens": 1, "quench_ps": 14.1, "structure_from_learned_potential": {"lattice_angstrom": [[11.424, 0.0, 0.0], [-5.712, 9.894, 0.0], [0.0, 0.0, 25.715]], "sites_fractional": [["W", 0.174, 0.6623, 0.062], ["Se", 0.8404, 0.3277, 0.9981], ["Se", 0.8402, 0.3285, 0.1261], ["W", 0.3409, 0.9959, 0.0617], ["Se", 0.0078, 0.6622, 0.9972], ["Se", 0.0073, 0.6619, 0.1265], ["W", 0.1741, 0.1623, 0.0618], ["Se", 0.8431, 0.8297, 0.9984], ["Se", 0.841, 0.8283, 0.1265], ["W", 0.3403, 0.4955, 0.0618], ["Se", 0.007, 0.1617, 0.9972], ["Se", 0.0081, 0.1626, 0.1269], ["W", 0.506, 0.8276, 0.0622], ["Se", 0.1735, 0.4952, 0.9972], ["Se", 0.1738, 0.4956, 0.1266], ["W", 0.5069, 0.3286, 0.0615], ["Se", 0.1744, 0.9956, 0.9969], ["Se", 0.1749, 0.9963, 0.1267], ["W", 0.6736, 0.6619, 0.0617], ["Se", 0.3405, 0.3293, 0.997], ["Se", 0.3407, 0.329, 0.1264], ["W", 0.8415, 0.9959, 0.0624], ["Se", 0.5069, 0.662, 0.9972], ["Se", 0.5069, 0.6615, 0.1265], ["W", 0.6726, 0.1611, 0.0623], ["Se", 0.3406, 0.8285, 0.9971], ["Se", 0.34, 0.829, 0.1266], ["W", 0.8407, 0.4958, 0.0618], ["Se", 0.5076, 0.162, 0.9968], ["Se", 0.5066, 0.1624, 0.1266], ["W", 0.0092, 0.8295, 0.0621], ["Se", 0.6746, 0.4959, 0.9968], ["Se", 0.6737, 0.4954, 0.1262], ["W", 0.0078, 0.3282, 0.0621], ["Se", 0.6732, 0.9936, 0.9983], ["Se", 0.6734, 0.9948, 0.1268], ["O", 0.1861, 0.9631, 0.8323], ["O", 0.2038, 0.8225, 0.4532], ["Zr", 0.0466, 0.0097, 0.4007], ["O", 0.8415, 0.9471, 0.4021], ["Zr", 0.6235, 0.0556, 0.6529], ["Zr", 0.2663, 0.5927, 0.8025], ["O", 0.4836, 0.8592, 0.645], ["O", 0.7366, 0.6001, 0.6471], ["Zr", 0.8572, 0.0735, 0.5706], ["O", 0.0193, 0.4833, 0.4752], ["Zr", 0.6423, 0.1867, 0.5274], ["O", 0.9573, 0.9625, 0.5645], ["Zr", 0.7491, 0.7937, 0.4678], ["O", 0.1122, 0.1718, 0.3585], ["O", 0.6757, 0.8467, 0.3222], ["Zr", 0.3298, 0.1226, 0.6122], ["O", 0.5196, 0.1603, 0.5986], ["O", 0.6993, 0.7712, 0.8946], ["O", 0.2131, 0.9827, 0.5581], ["O", 0.7966, 0.8238, 0.7836], ["O", 0.3676, 0.7661, 0.743], ["O", 0.6423, 0.239, 0.6835], ["O", 0.2659, 0.753, 0.8364], ["Zr", 0.4094, 0.5727, 0.4514], ["O", 0.4095, 0.9274, 0.3741], ["O", 0.6465, 0.0353, 0.5733], ["O", 0.8438, 0.2079, 0.5155], ["O", 0.2171, 0.0943, 0.4523], ["O", 0.3191, 0.2445, 0.8715], ["O", 0.0481, 0.0126, 0.7586], ["Zr", 0.4267, 0.395, 0.828], ["O", 0.197, 0.6601, 0.6431], ["Zr", 0.8198, 0.4983, 0.8358], ["O", 0.9142, 0.6837, 0.866], ["O", 0.4581, 0.0874, 0.7751], ["Zr", 0.8786, 0.0398, 0.7212], ["O", 0.9664, 0.285, 0.4119], ["Al", 0.3571, 0.8568, 0.4818], ["O", 0.9512, 0.8306, 0.4559], ["Zr", 0.2223, 0.3039, 0.7005], ["Zr", 0.8723, 0.4101, 0.4135], ["O", 0.2995, 0.272, 0.772], ["Al", 0.118, 0.3186, 0.376], ["Zr", 0.0043, 0.6837, 0.4719], ["Zr", 0.5357, 0.8056, 0.5695], ["O", 0.5633, 0.6945, 0.7216], ["Zr", 0.048, 0.53, 0.308], ["O", 0.3551, 0.814, 0.5475], ["O", 0.649, 0.0079, 0.3928], ["O", 0.3926, 0.6027, 0.3632], ["O", 0.7902, 0.1076, 0.883], ["O", 0.0021, 0.5037, 0.233], ["Zr", 0.8153, 0.0974, 0.4405], ["O", 0.2754, 0.484, 0.5194], ["O", 0.208, 0.7177, 0.3086], ["Zr", 0.125, 0.089, 0.5238], ["O", 0.6024, 0.7215, 0.4151], ["O", 0.1448, 0.4374, 0.3293], ["O", 0.0742, 0.4628, 0.8094], ["Zr", 0.1979, 0.8152, 0.3696], ["O", 0.5672, 0.8519, 0.8156], ["O", 0.3696, 0.5256, 0.844], ["O", 0.607, 0.4382, 0.7213], ["O", 0.0608, 0.2282, 0.5574], ["O", 0.7867, 0.3257, 0.7847], ["O", 0.0826, 0.2498, 0.8563], ["O", 0.0183, 0.793, 0.6304], ["Zr", 0.7202, 0.6612, 0.7219], ["O", 0.8637, 0.4027, 0.3386], ["Zr", 0.9171, 0.2817, 0.8306], ["O", 0.9666, 0.9644, 0.8626], ["O", 0.5289, 0.2655, 0.4957], ["O", 0.7788, 0.6807, 0.5292], ["O", 0.013, 0.1291, 0.4673], ["O", 0.8277, 0.1072, 0.6464], ["O", 0.8686, 0.3892, 0.8796], ["O", 0.2414, 0.4245, 0.6404], ["Zr", 0.501, 0.8106, 0.3748], ["O", 0.4825, 0.1919, 0.3905], ["Zr", 0.157, 0.1234, 0.8252], ["O", 0.1675, 0.1145, 0.6612], ["O", 0.5471, 0.4628, 0.5758], ["O", 0.4509, 0.6327, 0.6107], ["Zr", 0.9711, 0.8127, 0.8065], ["O", 0.1053, 0.9127, 0.3535], ["Zr", 0.6131, 0.3894, 0.6385], ["O", 0.5453, 0.6859, 0.5118], ["Zr", 0.0772, 0.348, 0.4917], ["O", 0.4956, 0.0227, 0.4767], ["O", 0.0343, 0.2274, 0.7173], ["O", 0.2833, 0.5007, 0.7345], ["Al", 0.5445, 0.0832, 0.4097], ["O", 0.1189, 0.8207, 0.7498], ["O", 0.0324, 0.6248, 0.3896], ["O", 0.7112, 0.2232, 0.4398], ["Zr", 0.8416, 0.7733, 0.6011], ["O", 0.8602, 0.0937, 0.7942], ["O", 0.7244, 0.38, 0.5629], ["Zr", 0.6057, 0.2725, 0.7571], ["O", 0.6137, 0.4068, 0.827], ["Zr", 0.7457, 0.9207, 0.8441], ["O", 0.4113, 0.3134, 0.6509], ["O", 0.8034, 0.5214, 0.4546], ["O", 0.8719, 0.8597, 0.6845], ["O", 0.8513, 0.6275, 0.7683], ["O", 0.5044, 0.4581, 0.4566], ["O", 0.0471, 0.6878, 0.5442], ["Zr", 0.4037, 0.2529, 0.4404], ["O", 0.395, 0.7483, 0.4441], ["Zr", 0.2977, 0.8962, 0.7891], ["O", 0.2282, 0.3884, 0.4308], ["Zr", 0.3406, 0.6396, 0.6728], ["O", 0.2993, 0.2409, 0.5525], ["O", 0.2728, 0.9523, 0.6564], ["Al", 0.5479, 0.8292, 0.749], ["O", 0.7212, 0.8572, 0.5985], ["Zr", 0.0922, 0.9247, 0.6897], ["Zr", 0.355, 0.4354, 0.5803], ["Zr", 0.6568, 0.4732, 0.5125], ["O", 0.745, 0.9502, 0.4993], ["Zr", 0.1904, 0.7932, 0.5954], ["O", 0.6673, 0.9844, 0.7206], ["H", 0.9217, 0.4301, 0.2183], ["H", 0.7489, 0.8942, 0.3495], ["H", 0.6729, 0.7617, 0.3175], ["H", 0.3028, 0.5485, 0.3463], ["H", 0.9772, 0.9395, 0.8974], ["H", 0.7523, 0.7302, 0.9036], ["H", 0.1555, 0.3281, 0.873], ["H", 0.7589, 0.1198, 0.9161]]}, "structure_after_r2scan": {"lattice_angstrom": [[11.424, 0.0, 0.0], [-5.712, 9.894, 0.0], [0.0, 0.0, 25.715]], "sites_fractional": [["W", 0.1995, 0.6386, 0.0601], ["Se", 0.8669, 0.3048, 0.9961], ["Se", 0.8667, 0.3065, 0.1255], ["W", 0.3668, 0.9724, 0.0603], ["Se", 0.0338, 0.6388, 0.9945], ["Se", 0.0334, 0.6395, 0.1245], ["W", 0.1999, 0.1388, 0.0606], ["Se", 0.8684, 0.8065, 0.9962], ["Se", 0.8675, 0.8052, 0.1252], ["W", 0.366, 0.4721, 0.0611], ["Se", 0.0332, 0.1389, 0.9957], ["Se", 0.0337, 0.1391, 0.1258], ["W", 0.532, 0.8045, 0.061], ["Se", 0.1999, 0.4715, 0.9954], ["Se", 0.1994, 0.4728, 0.1258], ["W", 0.5333, 0.3056, 0.0604], ["Se", 0.2008, 0.9731, 0.995], ["Se", 0.2002, 0.9721, 0.1253], ["W", 0.6994, 0.639, 0.0604], ["Se", 0.3665, 0.3062, 0.996], ["Se", 0.3667, 0.3052, 0.1257], ["W", 0.8671, 0.9726, 0.061], ["Se", 0.5312, 0.6378, 0.996], ["Se", 0.5332, 0.6385, 0.1259], ["W", 0.6995, 0.1387, 0.061], ["Se", 0.3668, 0.8055, 0.9954], ["Se", 0.3651, 0.805, 0.1255], ["W", 0.867, 0.4729, 0.0598], ["Se", 0.5338, 0.1391, 0.9954], ["Se", 0.5327, 0.1389, 0.1255], ["W", 0.0347, 0.8058, 0.06], ["Se", 0.6995, 0.4725, 0.995], ["Se", 0.7004, 0.4726, 0.125], ["W", 0.0337, 0.3056, 0.0609], ["Se", 0.6987, 0.9704, 0.9968], ["Se", 0.6996, 0.9719, 0.1259], ["O", 0.1773, 0.9688, 0.8316], ["O", 0.1939, 0.8327, 0.4581], ["Zr", 0.0332, 0.01, 0.3996], ["O", 0.828, 0.9483, 0.4013], ["Zr", 0.6164, 0.0606, 0.6536], ["Zr", 0.2574, 0.5985, 0.8027], ["O", 0.4771, 0.8634, 0.6456], ["O", 0.7289, 0.6064, 0.6467], ["Zr", 0.8494, 0.0766, 0.5702], ["O", 0.0138, 0.4877, 0.4736], ["Zr", 0.6367, 0.1935, 0.529], ["O", 0.9496, 0.9658, 0.5638], ["Zr", 0.7357, 0.7976, 0.466], ["O", 0.0948, 0.168, 0.3562], ["O", 0.6438, 0.8458, 0.32], ["Zr", 0.3211, 0.127, 0.6114], ["O", 0.5113, 0.165, 0.5984], ["O", 0.7002, 0.7828, 0.8945], ["O", 0.205, 0.9855, 0.5578], ["O", 0.7877, 0.8331, 0.782], ["O", 0.3587, 0.7707, 0.7428], ["O", 0.6346, 0.2446, 0.6836], ["O", 0.2579, 0.7592, 0.8363], ["Zr", 0.4023, 0.5787, 0.4508], ["O", 0.3993, 0.9512, 0.3809], ["O", 0.639, 0.0397, 0.5741], ["O", 0.8371, 0.213, 0.5156], ["O", 0.2073, 0.0958, 0.4503], ["O", 0.3093, 0.2499, 0.8708], ["O", 0.0404, 0.0174, 0.758], ["Zr", 0.4183, 0.4009, 0.8275], ["O", 0.1894, 0.6642, 0.6437], ["Zr", 0.8109, 0.5041, 0.8367], ["O", 0.9069, 0.691, 0.8654], ["O", 0.4499, 0.0932, 0.7743], ["Zr", 0.87, 0.0427, 0.7218], ["O", 0.9597, 0.287, 0.412], ["Al", 0.3509, 0.8652, 0.4835], ["O", 0.9428, 0.8355, 0.4556], ["Zr", 0.2134, 0.3086, 0.7003], ["Zr", 0.8689, 0.4149, 0.4141], ["O", 0.2912, 0.277, 0.7717], ["Al", 0.1102, 0.3164, 0.3764], ["Zr", 0.9917, 0.6881, 0.4742], ["Zr", 0.5279, 0.8109, 0.5699], ["O", 0.5525, 0.6995, 0.7205], ["Zr", 0.0692, 0.5518, 0.3168], ["O", 0.3464, 0.8181, 0.5485], ["O", 0.6303, 0.0052, 0.3941], ["O", 0.3898, 0.5969, 0.367], ["O", 0.7765, 0.1144, 0.8823], ["O", 0.0445, 0.5783, 0.2432], ["Zr", 0.8025, 0.0975, 0.4391], ["O", 0.2659, 0.4865, 0.5193], ["O", 0.2622, 0.7279, 0.3326], ["Zr", 0.1165, 0.0897, 0.5222], ["O", 0.5888, 0.7308, 0.4151], ["O", 0.1469, 0.4375, 0.3296], ["O", 0.0652, 0.469, 0.8093], ["Zr", 0.1964, 0.8315, 0.3776], ["O", 0.5583, 0.8561, 0.8154], ["O", 0.3594, 0.5299, 0.8436], ["O", 0.5978, 0.4437, 0.7202], ["O", 0.0549, 0.2296, 0.5564], ["O", 0.7797, 0.3348, 0.7847], ["O", 0.0732, 0.2555, 0.8566], ["O", 0.0115, 0.799, 0.6302], ["Zr", 0.711, 0.6672, 0.7214], ["O", 0.881, 0.4158, 0.3389], ["Zr", 0.9082, 0.288, 0.8308], ["O", 0.9576, 0.9715, 0.8614], ["O", 0.5248, 0.2726, 0.4968], ["O", 0.7734, 0.6859, 0.5281], ["O", 0.0018, 0.1287, 0.4665], ["O", 0.8198, 0.109, 0.6463], ["O", 0.8591, 0.3948, 0.8799], ["O", 0.233, 0.4284, 0.64], ["Zr", 0.4659, 0.809, 0.3718], ["O", 0.4804, 0.2092, 0.3939], ["Zr", 0.1484, 0.129, 0.8257], ["O", 0.1598, 0.1195, 0.6602], ["O", 0.5405, 0.4702, 0.5757], ["O", 0.4412, 0.636, 0.6097], ["Zr", 0.9606, 0.8186, 0.8061], ["O", 0.0957, 0.9142, 0.3525], ["Zr", 0.6054, 0.3957, 0.6385], ["O", 0.5378, 0.6949, 0.5114], ["Zr", 0.0691, 0.3484, 0.4914], ["O", 0.4907, 0.031, 0.4797], ["O", 0.0261, 0.2307, 0.7176], ["O", 0.2745, 0.5048, 0.7345], ["Al", 0.5396, 0.0953, 0.4124], ["O", 0.1097, 0.8251, 0.7495], ["O", 0.0311, 0.6371, 0.3903], ["O", 0.7069, 0.2293, 0.4391], ["Zr", 0.8345, 0.7776, 0.6003], ["O", 0.8522, 0.0998, 0.7943], ["O", 0.7183, 0.387, 0.5642], ["Zr", 0.5978, 0.2785, 0.7572], ["O", 0.6048, 0.4122, 0.8259], ["Zr", 0.7365, 0.9297, 0.8447], ["O", 0.4021, 0.3188, 0.6489], ["O", 0.797, 0.525, 0.4545], ["O", 0.8646, 0.8641, 0.684], ["O", 0.8397, 0.6342, 0.7682], ["O", 0.4999, 0.4672, 0.459], ["O", 0.0341, 0.6872, 0.5459], ["Zr", 0.3941, 0.2613, 0.4433], ["O", 0.3761, 0.751, 0.4438], ["Zr", 0.2888, 0.9021, 0.7892], ["O", 0.2216, 0.3832, 0.4312], ["Zr", 0.334, 0.6436, 0.6728], ["O", 0.2942, 0.2446, 0.5488], ["O", 0.2654, 0.9579, 0.6563], ["Al", 0.5386, 0.8341, 0.7489], ["O", 0.7135, 0.8607, 0.5978], ["Zr", 0.0845, 0.9305, 0.6897], ["Zr", 0.3469, 0.4383, 0.5799], ["Zr", 0.6507, 0.4792, 0.5129], ["O", 0.7374, 0.956, 0.4989], ["Zr", 0.1812, 0.7959, 0.5962], ["O", 0.6595, 0.9892, 0.7208], ["H", 0.9699, 0.5322, 0.2199], ["H", 0.7179, 0.889, 0.3462], ["H", 0.6396, 0.7614, 0.3115], ["H", 0.3019, 0.5426, 0.3493], ["H", 0.9648, 0.9488, 0.8971], ["H", 0.7557, 0.7457, 0.9054], ["H", 0.1445, 0.3325, 0.8747], ["H", 0.7475, 0.1293, 0.9156]]}, "definitions": "The barrier for holes is the channel's valence edge less the insulator's, and that for electrons is the insulator's conduction edge less the channel's. By our own rule, the glass's valence edge passes over one filled level for every 20 anions, which in oxides usually puts it 0.2 to 0.7 eV under the highest, and with nitrogen can put it further. Its conduction edge passes over up to as many empty levels that are spread over fewer than ten atoms.", "run_times": ["r²SCAN and HSE06 on the channel in our DFT code, 2 runs (3 to 12 atoms): 24 to 45 s each on 16 vCPUs (AMD EPYC, Intel Xeon).", "melt, quench and vibrations of the glass with PET-MAD, 6 runs (103 atoms): 2,084 to 2,220 s each on 4 vCPUs (AMD EPYC).", "r²SCAN relaxation of the glass in our DFT code, 6 runs (103 atoms): 127 to 911 s each on 16 vCPUs (AMD EPYC, Intel Xeon).", "levels of the glass in our DFT code, once with HSE06 and twice with dielectric-dependent PBE0, 6 runs (103 atoms): 203 to 425 s each on 16 vCPUs (AMD EPYC, Intel Xeon).", "melt and quench of the film with PET-MAD, 16 runs (130 atoms): 946 to 2,653 s each on 4 vCPUs (AMD EPYC, Intel Xeon).", "relaxation of the sheet on the film with PET-MAD and D3, 16 runs (166 atoms): 270 to 628 s each on 4 vCPUs (AMD EPYC, Intel Xeon).", "r²SCAN+rVV10 relaxation of the stack in our DFT code, 16 runs (166 atoms): 73 to 210 s each on 16 vCPUs (AMD EPYC, Intel Xeon)."]}